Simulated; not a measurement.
{"formula": "MgAl2TiO6", "space_group": "R3", "property": "point defect", "of": {"defect": "Al vacancy", "site": ["Al", "3a", 0, 0, 0.7088]}, "method": {"name": "HSE06 supercell at one k-point, with the atoms held where r²SCAN left them after a search in PBEsol, and corrected for its size", "program": "VASP 6.6.1, with our DFT code for the band gap and the permittivities, and pydefect 0.10.1 for the correction", "known_error": "This sort of defect wasn't checked systematically, but donors' levels deeper than 0.1 eV were 0.3 eV from measured ones on average, and anion vacancies' 0.5 eV; it binds localised holes less deeply than our study in r²SCAN, by up to 2 eV in the widest gaps."}, "notes": ["Only the nearest neighbours are listed, so longer bonds may be left out.", "In such a compound of Ti, HSE06's gap may be too wide as well as too narrow, and the levels' depths err with it.", "The remaining notes are on the crystal's structure and ground state.", "In a wide-gap oxide of Ti, V, Nb, Ta, Mo or W, the gap in r²SCAN is typically 0 to 15% below the measured edge of absorption, by our tests."], "caution": "Some of these results are doubtful; see the notes after them.", "values": {"host_band_gap_eV": 5.24, "stable_charges": [0, -1, -3], "further_charges_may_be_stable": true, "transition_levels": [{"charges": "0/-1", "above_valence_band_eV": 1.2, "below_conduction_band_eV": 4.04}, {"charges": "-1/-3", "above_valence_band_eV": 1.78, "below_conduction_band_eV": 3.46}]}, "structure": {"cell": {"a": 4.918, "c": 13.263}, "sites": [["Mg", "3a", 0, 0, 0], ["Al", "3a", 0, 0, 0.2132], ["Al", "3a", 0, 0, 0.7088], ["Ti", "3a", 0, 0, 0.5036], ["O", "9b", 0.03, 0.3474, 0.7814], ["O", "9b", 0.0552, 0.7004, 0.2782]], "relaxed_in": "r²SCAN", "starting_structure": "a calculated one from the Alexandria database"}, "ground_state": {"method": "r²SCAN", "program": "our DFT code", "energy_above_hull_meV_per_atom": 46, "magnetic_order": "none"}, "notes_on_the_results": {"notes": ["Charges from +1 to −3 were calculated, in a supercell of 80 atoms whose images lie 9.8 Å apart. There, at one mean-value k-point, away from Γ, VASP relaxed 37 defect structures with PBEsol, and then, with r²SCAN, the best at each charge that the defect held. A relaxation stops, often at its first step in the second functional, once it is predicted to gain under 4 meV more in the first or 8 meV in the second, and that gain is counted. One that runs out of steps may have up to 50 meV left. The size correction (after Kumagai and Oba) uses a static permittivity of 13.8 to 15.0 by axis. Of two sites it is on the one that is lowest at a charge of −3, by 0.61 eV in PBEsol. Its other charges were started only there, and on another site its levels may differ.", "VASP then ran HSE06 on five of the defect's structures and on the perfect cell, with the atoms held. Those are the states that were stable in r²SCAN or might become so, and the hybrid hasn't tested any other charge. The valence-band top is the perfect cell's highest level, moved by r²SCAN's step from its k-point to the true top, and the gap of 5.2 eV is HSE06's by our DFT code.", "As the Fermi level rises through the gap, the defect's charge goes from 0 to −1, then −3. (0/−1) lies 1.20 eV above the valence-band top and 4.04 eV below the conduction-band bottom. (−1/−3) lies 1.78 eV above the valence-band top and 3.46 eV below the conduction-band bottom. It takes more than one electron at once (negative U), and there the charge −2 lies 0.13 eV higher. No positive state was found to be stable in the gap.", "Counting from the valence-band top, the study from r²SCAN's energies, in the same gap, has (0/−1) at 1.28 eV; (−1/−2) unsettled at 1.38 eV; (−2/−3) at 2.09 eV. That study's energy at a charge of −2 isn't plain r²SCAN's, whose self-interaction tends to spread a carrier. The trapped hole's energy is taken from its orbital, as calculated in the same structure without that carrier.", "At a charge of −3, its 6 nearest O (at first 1.90 to 1.95 Å away) move about 0.2 Å outwards. At a charge of −1, one O atom nearby moves 1.0 Å, and then has 1 O at 1.48 Å. At a charge of 0, with one unpaired electron and 84% of the atoms' spin on two O, one O atom nearby moves 1.0 Å, and then has 1 O at 1.36 Å.", "At a charge of 0, HSE06 leaves a force of 1.8 eV/Å, net of any in the perfect cell, on an atom, so that state might gain up to some tenths of an eV by relaxing. With self-interaction taken out, the study in r²SCAN traps a hole 2.09 eV from the valence-band top, at a charge of −2. Methods can differ by half an eV or more on such a carrier, even on one structure.", "At a charge of −1 or above, the vacancy's holes can bond the anions around it in many ways. So further starting structures brought those anions together, or moved one towards the empty site. The most promising new structures, if any, were also relaxed in r²SCAN, and count where it finds them clearly lower. A still lower one isn't ruled out. At a charge of +1, r²SCAN's own state would be stable. It is left out, since this method can't put a further hole's energy on the same footing as the trapped first one's, so the defect may well turn positive.", "The study in r²SCAN has these doubts, which the hybrid hasn't tested. With the Fermi level at the valence-band top, Ti on Al's site and a distant vacancy of Ti together cost 0.6 eV less, so there this vacancy may turn into such a pair. With the Fermi level at the valence-band top, Mg on Al's site and a distant vacancy of Mg together cost 2.5 eV less, so there this vacancy may turn into such a pair."]}, "run_times": {"this_property": ["Our DFT code, r²SCAN single point (10 atoms, 100 k-points): 6 s on 4 vCPUs (Intel Xeon).", "Our DFT code, HSE06 single point with band energies (10 atoms, 4×4×4 k-mesh, bands at 2 k-points): 18 s on 16 vCPUs (Intel Xeon).", "Our DFT code, r²SCAN single point with band energies (10 atoms, 6×6×6 k-mesh, bands at 4 k-points): 11 s on 4 vCPUs (Intel Xeon).", "Our DFT code, r²SCAN DFPT Γ-point phonons, permittivity and Born charges with their ground state (10 atoms, 100 k-points, further k-points of its own for the field's response): 15 s on 16 vCPUs (Intel Xeon).", "pydefect, finite-size charge corrections, 47 runs: 2 to 4 s each on 4 vCPUs, summing to 1.9 min.", "Its runs, timed or not, include those on the perfect crystal, and the semilocal search for the defect's structures."]}}